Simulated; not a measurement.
{"formula": "CaGaO(BO3)", "space_group": "Ccc2", "property": "infrared spectrum", "method": {"name": "r²SCAN, from the harmonic vibrations at Γ and the Born charges", "program": "dft", "known_error": "In our tests of r²SCAN on 200 measured infrared and Raman lines of 41 crystals, half of the frequencies were within 1.6% and nine in ten within 7%, soft ones worst, but no intensity was compared with a measurement."}, "notes": ["By symmetry, the optical modes are 21A2, seen in Raman spectra alone; and 20A1 + 20B1 + 20B2, seen in both Raman and infrared spectra.", "Only a few kinds of bond are examined in naming a mode's motion, so it may also stretch others.", "The lines are at their harmonic, transverse frequencies. Stability away from Γ wasn't calculated. Intensities are areas, averaged over directions and for a mole of the formula as it's written. A relative one has the largest as 100, and is null where symmetry forbids the line. Brackets give the direction of the field that is absorbed. Only the main shares of the kinetic energy are given.", "The remaining notes are on the crystal's structure and ground state.", "The gap in r²SCAN is typically 20 to 30% too narrow, by our tests."], "structure": {"cell": {"a": 8.302, "b": 15.485, "c": 5.846}, "sites": [["Ca", "8d", 0.1421, 0.0909, 0], ["Ga", "8d", 0.0178, 0.2941, 0.2731], ["B", "8d", 0.24, 0.3917, 0.5401], ["O", "8d", 0.0368, 0.2288, 0.0182], ["O", "8d", 0.129, 0.0569, 0.5735], ["O", "8d", 0.1528, 0.3701, 0.7333], ["O", "8d", 0.1971, 0.3641, 0.3229]], "relaxed_in": "r²SCAN", "starting_structure": "a measured one from the Crystallography Open Database"}, "values": {"infrared_active_lines": 60, "strongest_line_cm-1": 1236, "its_intensity_km_per_mol": 1094, "total_intensity_km_per_mol": 4680, "highest_polar_longitudinal_frequency_cm-1": 1369, "lines": [{"frequency_cm-1": 72, "symmetry": "B2 (∥ b)", "relative_intensity": 0, "raman_active": true, "kinetic_energy": "Ga 57%, O 29%"}, {"frequency_cm-1": 76, "symmetry": "A2", "relative_intensity": null, "raman_active": true, "kinetic_energy": "O 73%", "motion": "shifts BO₃ groups"}, {"frequency_cm-1": 95, "symmetry": "A1 (∥ c)", "relative_intensity": 0, "raman_active": true, "kinetic_energy": "O 52%, Ga 42%"}, {"frequency_cm-1": 97, "symmetry": "A2", "relative_intensity": null, "raman_active": true, "kinetic_energy": "Ga 56%, O 30%"}, {"frequency_cm-1": 106, "symmetry": "A1 (∥ c)", "relative_intensity": 0, "raman_active": true, "kinetic_energy": "Ga 53%, O 39%"}, {"frequency_cm-1": 122, "symmetry": "B1 (∥ a)", "relative_intensity": 0, "raman_active": true, "kinetic_energy": "O 45%, Ga 33%, Ca 19%"}, {"frequency_cm-1": 127, "symmetry": "B1 (∥ a)", "relative_intensity": 0, "raman_active": true, "kinetic_energy": "O 63%, Ca 20%"}, {"frequency_cm-1": 127, "symmetry": "B2 (∥ b)", "relative_intensity": 0, "raman_active": true, "kinetic_energy": "Ga 45%, O 44%"}, {"frequency_cm-1": 129, "symmetry": "A2", "relative_intensity": null, "raman_active": true, "kinetic_energy": "Ga 60%, O 38%"}, {"frequency_cm-1": 137, "symmetry": "A1 (∥ c)", "relative_intensity": 2, "raman_active": true, "kinetic_energy": "Ca 52%, Ga 37%"}, {"frequency_cm-1": 142, "symmetry": "B2 (∥ b)", "relative_intensity": 0, "raman_active": true, "kinetic_energy": "Ca 56%, Ga 23%, O 17%"}, {"frequency_cm-1": 145, "symmetry": "B1 (∥ a)", "relative_intensity": 0, "raman_active": true, "kinetic_energy": "O 57%, Ga 16%, Ca 15%", "motion": "shifts BO₃ groups"}, {"frequency_cm-1": 158, "symmetry": "B2 (∥ b)", "relative_intensity": 0, "raman_active": true, "kinetic_energy": "O 75%, Ga 19%", "motion": "turns BO₃ groups"}, {"frequency_cm-1": 166, "symmetry": "A2", "relative_intensity": null, "raman_active": true, "kinetic_energy": "Ca 62%, O 31%"}, {"frequency_cm-1": 176, "symmetry": "B1 (∥ a)", "relative_intensity": 0, "raman_active": true, "kinetic_energy": "Ca 69%, O 22%"}, {"frequency_cm-1": 179, "symmetry": "A1 (∥ c)", "relative_intensity": 0, "raman_active": true, "kinetic_energy": "O 68%, Ga 16%"}, {"frequency_cm-1": 185, "symmetry": "A2", "relative_intensity": null, "raman_active": true, "kinetic_energy": "Ca 58%, O 34%"}, {"frequency_cm-1": 192, "symmetry": "B2 (∥ b)", "relative_intensity": 3, "raman_active": true, "kinetic_energy": "Ca 59%, O 36%"}, {"frequency_cm-1": 198, "symmetry": "B2 (∥ b)", "relative_intensity": 3, "raman_active": true, "kinetic_energy": "O 88%"}, {"frequency_cm-1": 208, "symmetry": "A1 (∥ c)", "relative_intensity": 0, "raman_active": true, "kinetic_energy": "O 63%, Ca 33%"}, {"frequency_cm-1": 210, "symmetry": "B1 (∥ a)", "relative_intensity": 4, "raman_active": true, "kinetic_energy": "O 85%", "motion": "turns BO₃ groups"}, {"frequency_cm-1": 221, "symmetry": "A2", "relative_intensity": null, "raman_active": true, "kinetic_energy": "Ca 49%, O 44%"}, {"frequency_cm-1": 225, "symmetry": "B1 (∥ a)", "relative_intensity": 9, "raman_active": true, "kinetic_energy": "O 49%, Ca 41%"}, {"frequency_cm-1": 226, "symmetry": "B2 (∥ b)", "relative_intensity": 4, "raman_active": true, "kinetic_energy": "O 49%, Ca 33%"}, {"frequency_cm-1": 230, "symmetry": "A1 (∥ c)", "relative_intensity": 4, "raman_active": true, "kinetic_energy": "O 71%"}, {"frequency_cm-1": 232, "symmetry": "A2", "relative_intensity": null, "raman_active": true, "kinetic_energy": "O 64%, Ca 28%"}, {"frequency_cm-1": 246, "symmetry": "B1 (∥ a)", "relative_intensity": 0, "raman_active": true, "kinetic_energy": "Ca 40%, Ga 33%, O 26%"}, {"frequency_cm-1": 246, "symmetry": "B2 (∥ b)", "relative_intensity": 0, "raman_active": true, "kinetic_energy": "O 50%, Ga 25%, Ca 15%"}, {"frequency_cm-1": 248, "symmetry": "A1 (∥ c)", "relative_intensity": 15, "raman_active": true, "kinetic_energy": "O 47%, Ca 32%, Ga 18%"}, {"frequency_cm-1": 258, "symmetry": "A1 (∥ c)", "relative_intensity": 2, "raman_active": true, "kinetic_energy": "O 55%, Ca 25%"}, {"frequency_cm-1": 260, "symmetry": "B1 (∥ a)", "relative_intensity": 7, "raman_active": true, "kinetic_energy": "O 59%, Ga 22%, Ca 16%"}, {"frequency_cm-1": 260, "symmetry": "A2", "relative_intensity": null, "raman_active": true, "kinetic_energy": "O 59%, Ga 20%, Ca 19%"}, {"frequency_cm-1": 263, "symmetry": "B2 (∥ b)", "relative_intensity": 1, "raman_active": true, "kinetic_energy": "Ca 47%, O 35%, Ga 15%"}, {"frequency_cm-1": 276, "symmetry": "A1 (∥ c)", "relative_intensity": 9, "raman_active": true, "kinetic_energy": "Ca 72%, O 20%"}, {"frequency_cm-1": 282, "symmetry": "A2", "relative_intensity": null, "raman_active": true, "kinetic_energy": "O 73%, Ga 16%", "motion": "turns BO₃ groups"}, {"frequency_cm-1": 302, "symmetry": "B1 (∥ a)", "relative_intensity": 0, "raman_active": true, "kinetic_energy": "Ga 53%, O 28%, Ca 17%"}, {"frequency_cm-1": 316, "symmetry": "A2", "relative_intensity": null, "raman_active": true, "kinetic_energy": "Ga 48%, O 36%"}, {"frequency_cm-1": 316, "symmetry": "A1 (∥ c)", "relative_intensity": 0, "raman_active": true, "kinetic_energy": "O 68%, Ca 23%", "motion": "turns BO₃ groups"}, {"frequency_cm-1": 329, "symmetry": "B1 (∥ a)", "relative_intensity": 2, "raman_active": true, "kinetic_energy": "O 69%"}, {"frequency_cm-1": 337, "symmetry": "A2", "relative_intensity": null, "raman_active": true, "kinetic_energy": "O 55%, Ca 24%, Ga 18%"}, {"frequency_cm-1": 343, "symmetry": "B2 (∥ b)", "relative_intensity": 15, "raman_active": true, "kinetic_energy": "O 69%, Ca 25%", "motion": "turns BO₃ groups"}, {"frequency_cm-1": 346, "symmetry": "A1 (∥ c)", "relative_intensity": 0, "raman_active": true, "kinetic_energy": "O 79%", "motion": "turns BO₃ groups"}, {"frequency_cm-1": 357, "symmetry": "B2 (∥ b)", "relative_intensity": 1, "raman_active": true, "kinetic_energy": "O 82%", "motion": "turns BO₃ groups"}, {"frequency_cm-1": 359, "symmetry": "B1 (∥ a)", "relative_intensity": 2, "raman_active": true, "kinetic_energy": "O 77%", "motion": "turns BO₃ groups"}, {"frequency_cm-1": 376, "symmetry": "A2", "relative_intensity": null, "raman_active": true, "kinetic_energy": "O 76%", "motion": "turns BO₃ groups"}, {"frequency_cm-1": 428, "symmetry": "B1 (∥ a)", "relative_intensity": 23, "raman_active": true, "kinetic_energy": "O 57%, Ga 25%, B 16%", "motion": "shifts BO₃ groups"}, {"frequency_cm-1": 438, "symmetry": "B2 (∥ b)", "relative_intensity": 7, "raman_active": true, "kinetic_energy": "O 64%, B 20%, Ga 15%", "motion": "shifts BO₃ groups"}, {"frequency_cm-1": 451, "symmetry": "A2", "relative_intensity": null, "raman_active": true, "kinetic_energy": "O 58%, Ga 25%, B 16%", "motion": "shifts BO₃ groups"}, {"frequency_cm-1": 464, "symmetry": "A1 (∥ c)", "relative_intensity": 0, "raman_active": true, "kinetic_energy": "O 62%, B 23%", "motion": "shifts BO₃ groups"}, {"frequency_cm-1": 596, "symmetry": "A1 (∥ c)", "relative_intensity": 0, "raman_active": true, "kinetic_energy": "O 84%", "motion": "stretches Ga–O"}, {"frequency_cm-1": 602, "symmetry": "B1 (∥ a)", "relative_intensity": 4, "raman_active": true, "kinetic_energy": "O 77%, Ga 22%", "motion": "stretches Ga–O"}, {"frequency_cm-1": 618, "symmetry": "A2", "relative_intensity": null, "raman_active": true, "kinetic_energy": "O 77%, Ga 23%", "motion": "stretches Ga–O"}, {"frequency_cm-1": 631, "symmetry": "B2 (∥ b)", "relative_intensity": 23, "raman_active": true, "kinetic_energy": "O 87%", "motion": "stretches Ga–O"}, {"frequency_cm-1": 639, "symmetry": "B2 (∥ b)", "relative_intensity": 5, "raman_active": true, "kinetic_energy": "O 92%", "motion": "bends BO₃ groups"}, {"frequency_cm-1": 645, "symmetry": "A1 (∥ c)", "relative_intensity": 0, "raman_active": true, "kinetic_energy": "O 98%", "motion": "bends BO₃ groups"}, {"frequency_cm-1": 650, "symmetry": "A2", "relative_intensity": null, "raman_active": true, "kinetic_energy": "O 95%", "motion": "bends BO₃ groups"}, {"frequency_cm-1": 655, "symmetry": "B1 (∥ a)", "relative_intensity": 3, "raman_active": true, "kinetic_energy": "O 94%", "motion": "bends BO₃ groups"}, {"frequency_cm-1": 676, "symmetry": "B2 (∥ b)", "relative_intensity": 0, "raman_active": true, "kinetic_energy": "O 83%, Ga 17%", "motion": "stretches Ga–O"}, {"frequency_cm-1": 677, "symmetry": "A1 (∥ c)", "relative_intensity": 36, "raman_active": true, "kinetic_energy": "O 84%, Ga 16%", "motion": "stretches Ga–O"}, {"frequency_cm-1": 702, "symmetry": "B1 (∥ a)", "relative_intensity": 0, "raman_active": true, "kinetic_energy": "O 85%", "motion": "bends BO₃ groups"}, {"frequency_cm-1": 703, "symmetry": "A1 (∥ c)", "relative_intensity": 2, "raman_active": true, "kinetic_energy": "O 86%", "motion": "bends BO₃ groups"}, {"frequency_cm-1": 706, "symmetry": "B2 (∥ b)", "relative_intensity": 0, "raman_active": true, "kinetic_energy": "O 77%, B 18%", "motion": "bends BO₃ groups"}, {"frequency_cm-1": 706, "symmetry": "A2", "relative_intensity": null, "raman_active": true, "kinetic_energy": "O 50%, B 49%", "motion": "bends BO₃ groups"}, {"frequency_cm-1": 710, "symmetry": "B1 (∥ a)", "relative_intensity": 3, "raman_active": true, "kinetic_energy": "B 74%, O 26%", "motion": "bends BO₃ groups"}, {"frequency_cm-1": 710, "symmetry": "B2 (∥ b)", "relative_intensity": 4, "raman_active": true, "kinetic_energy": "B 63%, O 36%", "motion": "bends BO₃ groups"}, {"frequency_cm-1": 712, "symmetry": "A2", "relative_intensity": null, "raman_active": true, "kinetic_energy": "O 59%, B 39%", "motion": "bends BO₃ groups"}, {"frequency_cm-1": 722, "symmetry": "A1 (∥ c)", "relative_intensity": 0, "raman_active": true, "kinetic_energy": "B 74%, O 25%", "motion": "bends BO₃ groups"}, {"frequency_cm-1": 748, "symmetry": "B1 (∥ a)", "relative_intensity": 0, "raman_active": true, "kinetic_energy": "O 95%", "motion": "stretches Ga–O"}, {"frequency_cm-1": 749, "symmetry": "A2", "relative_intensity": null, "raman_active": true, "kinetic_energy": "O 94%", "motion": "stretches Ga–O"}, {"frequency_cm-1": 967, "symmetry": "B1 (∥ a)", "relative_intensity": 4, "raman_active": true, "kinetic_energy": "O 98%", "motion": "stretches B–O symmetrically"}, {"frequency_cm-1": 969, "symmetry": "A2", "relative_intensity": null, "raman_active": true, "kinetic_energy": "O 98%", "motion": "stretches B–O symmetrically"}, {"frequency_cm-1": 971, "symmetry": "B2 (∥ b)", "relative_intensity": 0, "raman_active": true, "kinetic_energy": "O 98%", "motion": "stretches B–O symmetrically"}, {"frequency_cm-1": 973, "symmetry": "A1 (∥ c)", "relative_intensity": 0, "raman_active": true, "kinetic_energy": "O 99%", "motion": "stretches B–O symmetrically"}, {"frequency_cm-1": 1234, "symmetry": "B2 (∥ b)", "relative_intensity": 0, "raman_active": true, "kinetic_energy": "B 74%, O 26%", "motion": "stretches B–O antisymmetrically"}, {"frequency_cm-1": 1236, "symmetry": "A1 (∥ c)", "relative_intensity": 100, "raman_active": true, "kinetic_energy": "B 74%, O 26%", "motion": "stretches B–O antisymmetrically"}, {"frequency_cm-1": 1268, "symmetry": "B1 (∥ a)", "relative_intensity": 17, "raman_active": true, "kinetic_energy": "B 71%, O 28%", "motion": "stretches B–O antisymmetrically"}, {"frequency_cm-1": 1279, "symmetry": "A2", "relative_intensity": null, "raman_active": true, "kinetic_energy": "B 71%, O 28%", "motion": "stretches B–O antisymmetrically"}, {"frequency_cm-1": 1296, "symmetry": "B1 (∥ a)", "relative_intensity": 62, "raman_active": true, "kinetic_energy": "B 75%, O 25%", "motion": "stretches B–O antisymmetrically"}, {"frequency_cm-1": 1317, "symmetry": "B2 (∥ b)", "relative_intensity": 43, "raman_active": true, "kinetic_energy": "B 74%, O 26%", "motion": "stretches B–O antisymmetrically"}, {"frequency_cm-1": 1320, "symmetry": "A2", "relative_intensity": null, "raman_active": true, "kinetic_energy": "B 73%, O 27%", "motion": "stretches B–O antisymmetrically"}, {"frequency_cm-1": 1364, "symmetry": "A1 (∥ c)", "relative_intensity": 2, "raman_active": true, "kinetic_energy": "B 71%, O 29%", "motion": "stretches B–O antisymmetrically"}]}, "ground_state": {"method": "r²SCAN", "program": "dft", "energy_above_hull_meV_per_atom": 10, "magnetic_order": "none"}, "notes_on_the_results": {"notes": ["The Born charges, as means over directions and each element's atoms, are 2.41 for Ca, 2.61 for Ga, 2.04 for B and −1.76 for O. A line's dipole needn't follow from the mean Born charges, since their principal values run from 0.61 to 2.85 for B and from −2.66 to −0.80 for O."]}, "run_times": {"this_property": ["r²SCAN DFPT Γ-point phonons, permittivity and Born charges with their ground state (28 atoms, 24 k-points, further k-points of its own for the field's response): 82 s on 16 vCPUs (AMD EPYC)."]}}